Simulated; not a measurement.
{"material": "amorphous La₀.₈Ga₀.₂O₁.₅ on GaN", "family": "amorphous insulators on GaN and silicon carbide", "design": {"channel": "GaN", "host": "La", "guest": "Ga", "share": 0.2, "nitrogen": 0}, "what": "one periodic stack of amorphous La₀.₈Ga₀.₂O₁.₅ and GaN(0001), with two interfaces", "formula": "Ga128La32H18N120O69", "method": "Quenched from the melt with the learned potential PET-MAD, and partly relaxed in r²SCAN with the channel's inner planes held. The barriers use this stack's line-up, HSE06 edges for the channel, and dielectric-dependent PBE0 edges for the vibrating glass. The channel is two mirrored halves, whose backs are capped with hydrogen and face each other across a gap.", "check_against_measurements": {"summary": "Barriers for holes were compared with 18 photoemission values from three groups, mostly of simple oxides on GaN. A change of insulator within one group's values was 0.63 eV off, against 1.03 eV for predicting no change, but among the metal oxides alone it was hardly better than predicting no change. Barriers for electrons failed the same check (1.6 eV off, no better than no change), and oxynitrides, the interface's own dipole and the other properties are unchecked.", "properties": {"barrier for holes": {"bar": "missed, with an error in a change of 0.63 eV, where 0.5 was allowed and predicting no change gives 1.03", "least_change_taken_as_resolved": "0.65 eV"}}, "failed": {"barrier for electrons": "an error in a change of 1.63 eV, against a bar of 0.50 and 1.60 for predicting no change"}}, "known_limit": "Against 12 measured cases on GaN and SiC, ten of this method's conduction edges were within about 0.8 eV, as often high as low. MgO's was about 3 eV too low, and that of an oxide of Al and Ti 1.5 eV too high. So a change in the barrier for electrons between insulators was no better than predicting none.", "caveats": ["By our own rule, a cell is partly crystallised if its cations' strongest Bragg peak is over half a perfect crystal's. Glassy ones have 0.15 to 0.4 of it, and some lie between.", "The hybrid's gaps of these glasses can miss those of real films by about 2 eV either way. Silica's is 9.9 eV against a measured 8.9 (Afanas'ev and Stesmans, 2000), and MgO's barriers on GaN are 2.3 eV for holes and 0.1 for electrons, against a measured 1.2 and 2.8 (Supardan and colleagues, 2019)."], "against_photoemission": "This very pair wasn't compared. In the check's La₂O₃ on GaN, the barrier for holes is 0.97 eV below one group's measured value. This design may miss by another amount.", "quench_ps": 13.8, "partly_crystallised": false, "strongest_bragg_peak_of_the_cations": 0.343, "barriers_ev": {"electrons": 1.815, "holes": 0.2}, "r2scan_gap_at_one_k_point_ev": 1.987, "largest_force_left_ev_angstrom": 0.142, "structure_from_learned_potential": {"lattice_angstrom": [[9.567, 5.524, 0.0], [-9.567, 5.524, 0.0], [0.0, 0.0, 47.075]], "sites_fractional": [["Ga", 0.0025, 0.4968, 0.5981], ["Ga", 0.1643, 0.8295, 0.5963], ["Ga", 0.0003, 0.994, 0.592], ["Ga", 0.1686, 0.3328, 0.5962], ["Ga", 0.3338, 0.665, 0.599], ["Ga", 0.3337, 0.1629, 0.5867], ["Ga", 0.4934, 0.4893, 0.5966], ["Ga", 0.6668, 0.8322, 0.5875], ["Ga", 0.5053, 0.002, 0.5985], ["Ga", 0.6692, 0.3331, 0.5965], ["Ga", 0.835, 0.6638, 0.5985], ["Ga", 0.8368, 0.1676, 0.5961], ["N", 0.169, 0.6645, 0.5835], ["N", 0.3364, 0.9961, 0.5826], ["N", 0.1677, 0.1659, 0.581], ["N", 0.3334, 0.4997, 0.583], ["N", 0.4988, 0.8328, 0.583], ["N", 0.5017, 0.3306, 0.5812], ["N", 0.6645, 0.6613, 0.584], ["N", 0.8337, 0.9995, 0.5809], ["N", 0.6691, 0.1657, 0.5831], ["N", 0.8361, 0.4999, 0.5832], ["N", 0.9975, 0.8261, 0.5814], ["N", 0.0023, 0.3316, 0.5824], ["Ga", 0.1665, 0.6652, 0.5417], ["Ga", 0.3336, 0.9968, 0.5401], ["Ga", 0.1656, 0.1678, 0.5392], ["Ga", 0.333, 0.5005, 0.5414], ["Ga", 0.4969, 0.8329, 0.5405], ["Ga", 0.5027, 0.3351, 0.5395], ["Ga", 0.6671, 0.6639, 0.5405], ["Ga", 0.8345, 0.0022, 0.5392], ["Ga", 0.667, 0.1666, 0.5414], ["Ga", 0.8347, 0.5003, 0.5416], ["Ga", 0.9995, 0.8309, 0.5404], ["Ga", 0.0003, 0.334, 0.541], ["N", 0.0, 0.5, 0.5272], ["N", 0.1667, 0.8333, 0.5272], ["N", 0.0, 0.0, 0.5272], ["N", 0.1667, 0.3333, 0.5272], ["N", 0.3333, 0.6667, 0.5272], ["N", 0.3333, 0.1667, 0.5272], ["N", 0.5, 0.5, 0.5272], ["N", 0.6667, 0.8333, 0.5272], ["N", 0.5, 0.0, 0.5272], ["N", 0.6667, 0.3333, 0.5272], ["N", 0.8333, 0.6667, 0.5272], ["N", 0.8333, 0.1667, 0.5272], ["Ga", 0.0, 0.5, 0.4857], ["Ga", 0.1667, 0.8333, 0.4857], ["Ga", 0.0, 0.0, 0.4857], ["Ga", 0.1667, 0.3333, 0.4857], ["Ga", 0.3333, 0.6667, 0.4857], ["Ga", 0.3333, 0.1667, 0.4857], ["Ga", 0.5, 0.5, 0.4857], ["Ga", 0.6667, 0.8333, 0.4857], ["Ga", 0.5, 0.0, 0.4857], ["Ga", 0.6667, 0.3333, 0.4857], ["Ga", 0.8333, 0.6667, 0.4857], ["Ga", 0.8333, 0.1667, 0.4857], ["N", 0.1667, 0.6667, 0.4721], ["N", 0.3333, 1.0, 0.4721], ["N", 0.1667, 0.1667, 0.4721], ["N", 0.3333, 0.5, 0.4721], ["N", 0.5, 0.8333, 0.4721], ["N", 0.5, 0.3333, 0.4721], ["N", 0.6667, 0.6667, 0.4721], ["N", 0.8333, 1.0, 0.4721], ["N", 0.6667, 0.1667, 0.4721], ["N", 0.8333, 0.5, 0.4721], ["N", 0.0, 0.8333, 0.4721], ["N", 1.0, 0.3333, 0.4721], ["Ga", 0.1667, 0.6667, 0.4305], ["Ga", 0.3333, 1.0, 0.4305], ["Ga", 0.1667, 0.1667, 0.4305], ["Ga", 0.3333, 0.5, 0.4305], ["Ga", 0.5, 0.8333, 0.4305], ["Ga", 0.5, 0.3333, 0.4305], ["Ga", 0.6667, 0.6667, 0.4305], ["Ga", 0.8333, 1.0, 0.4305], ["Ga", 0.6667, 0.1667, 0.4305], ["Ga", 0.8333, 0.5, 0.4305], ["Ga", 0.0, 0.8333, 0.4305], ["Ga", 1.0, 0.3333, 0.4305], ["N", 0.0, 0.5, 0.4169], ["N", 0.1667, 0.8333, 0.4169], ["N", 0.0, 0.0, 0.4169], ["N", 0.1667, 0.3333, 0.4169], ["N", 0.3333, 0.6667, 0.4169], ["N", 0.3333, 0.1667, 0.4169], ["N", 0.5, 0.5, 0.4169], ["N", 0.6667, 0.8333, 0.4169], ["N", 0.5, 0.0, 0.4169], ["N", 0.6667, 0.3333, 0.4169], ["N", 0.8333, 0.6667, 0.4169], ["N", 0.8333, 0.1667, 0.4169], ["Ga", 0.0, 0.5, 0.3753], ["Ga", 0.1667, 0.8333, 0.3753], ["Ga", 0.0, 0.0, 0.3753], ["Ga", 0.1667, 0.3333, 0.3753], ["Ga", 0.3333, 0.6667, 0.3753], ["Ga", 0.3333, 0.1667, 0.3753], ["Ga", 0.5, 0.5, 0.3753], ["Ga", 0.6667, 0.8333, 0.3753], ["Ga", 0.5, 0.0, 0.3753], ["Ga", 0.6667, 0.3333, 0.3753], ["Ga", 0.8333, 0.6667, 0.3753], ["Ga", 0.8333, 0.1667, 0.3753], ["N", 0.1667, 0.6667, 0.3617], ["N", 0.3333, 1.0, 0.3617], ["N", 0.1667, 0.1667, 0.3617], ["N", 0.3333, 0.5, 0.3617], ["N", 0.5, 0.8333, 0.3617], ["N", 0.5, 0.3333, 0.3617], ["N", 0.6667, 0.6667, 0.3617], ["N", 0.8333, 1.0, 0.3617], ["N", 0.6667, 0.1667, 0.3617], ["N", 0.8333, 0.5, 0.3617], ["N", 0.0, 0.8333, 0.3617], ["N", 1.0, 0.3333, 0.3617], ["H", 0.3333, 1.0, 0.3401], ["H", 0.1667, 0.1667, 0.3401], ["H", 0.3333, 0.5, 0.3401], ["H", 0.5, 0.8333, 0.3401], ["H", 0.6667, 0.6667, 0.3401], ["H", 0.6667, 0.1667, 0.3401], ["H", 0.8333, 0.5, 0.3401], ["H", 0.0, 0.8333, 0.3401], ["H", 1.0, 0.3333, 0.3401], ["Ga", 0.0007, 0.4982, 0.9982], ["Ga", 0.1665, 0.8353, 0.9997], ["Ga", 0.0003, 0.0019, 0.9988], ["Ga", 0.1739, 0.3337, 0.001], ["Ga", 0.3328, 0.6636, 0.0101], ["Ga", 0.3369, 0.166, 0.0013], ["Ga", 0.5044, 0.5071, 0.0019], ["Ga", 0.6765, 0.8315, 0.9992], ["Ga", 0.4985, 0.9917, 0.0003], ["Ga", 0.6617, 0.3256, 0.9969], ["Ga", 0.8329, 0.6599, 0.9968], ["Ga", 0.8347, 0.1674, 0.0004], ["N", 0.1653, 0.6669, 0.0131], ["N", 0.3349, 0.9973, 0.0141], ["N", 0.1687, 0.1652, 0.0139], ["N", 0.3343, 0.4981, 0.0163], ["N", 0.506, 0.828, 0.0142], ["N", 0.5022, 0.3359, 0.0131], ["N", 0.6752, 0.6681, 0.0141], ["N", 0.8353, 0.0011, 0.0133], ["N", 0.6643, 0.1618, 0.0129], ["N", 0.8321, 0.4935, 0.0115], ["N", 0.9966, 0.8306, 0.0123], ["N", 0.0045, 0.335, 0.0134], ["Ga", 0.1633, 0.6666, 0.056], ["Ga", 0.3334, 0.9996, 0.0554], ["Ga", 0.1665, 0.1658, 0.0553], ["Ga", 0.3334, 0.4972, 0.0573], ["Ga", 0.5038, 0.8355, 0.0563], ["Ga", 0.5011, 0.3335, 0.0549], ["Ga", 0.669, 0.6676, 0.0552], ["Ga", 0.8342, 0.0004, 0.055], ["Ga", 0.6668, 0.1671, 0.0547], ["Ga", 0.8324, 0.4991, 0.0539], ["Ga", 0.9983, 0.8327, 0.0543], ["Ga", 0.0006, 0.3339, 0.0549], ["N", 0.0, 0.5, 0.0688], ["N", 0.1667, 0.8333, 0.0688], ["N", 0.0, 0.0, 0.0688], ["N", 0.1667, 0.3333, 0.0688], ["N", 0.3333, 0.6667, 0.0688], ["N", 0.3333, 0.1667, 0.0688], ["N", 0.5, 0.5, 0.0688], ["N", 0.6667, 0.8333, 0.0688], ["N", 0.5, 0.0, 0.0688], ["N", 0.6667, 0.3333, 0.0688], ["N", 0.8333, 0.6667, 0.0688], ["N", 0.8333, 0.1667, 0.0688], ["Ga", 0.0, 0.5, 0.1103], ["Ga", 0.1667, 0.8333, 0.1103], ["Ga", 0.0, 0.0, 0.1103], ["Ga", 0.1667, 0.3333, 0.1103], ["Ga", 0.3333, 0.6667, 0.1103], ["Ga", 0.3333, 0.1667, 0.1103], ["Ga", 0.5, 0.5, 0.1103], ["Ga", 0.6667, 0.8333, 0.1103], ["Ga", 0.5, 0.0, 0.1103], ["Ga", 0.6667, 0.3333, 0.1103], ["Ga", 0.8333, 0.6667, 0.1103], ["Ga", 0.8333, 0.1667, 0.1103], ["N", 0.1667, 0.6667, 0.1239], ["N", 0.3333, 1.0, 0.1239], ["N", 0.1667, 0.1667, 0.1239], ["N", 0.3333, 0.5, 0.1239], ["N", 0.5, 0.8333, 0.1239], ["N", 0.5, 0.3333, 0.1239], ["N", 0.6667, 0.6667, 0.1239], ["N", 0.8333, 1.0, 0.1239], ["N", 0.6667, 0.1667, 0.1239], ["N", 0.8333, 0.5, 0.1239], ["N", 0.0, 0.8333, 0.1239], ["N", 1.0, 0.3333, 0.1239], ["Ga", 0.1667, 0.6667, 0.1655], ["Ga", 0.3333, 1.0, 0.1655], ["Ga", 0.1667, 0.1667, 0.1655], ["Ga", 0.3333, 0.5, 0.1655], ["Ga", 0.5, 0.8333, 0.1655], ["Ga", 0.5, 0.3333, 0.1655], ["Ga", 0.6667, 0.6667, 0.1655], ["Ga", 0.8333, 1.0, 0.1655], ["Ga", 0.6667, 0.1667, 0.1655], ["Ga", 0.8333, 0.5, 0.1655], ["Ga", 0.0, 0.8333, 0.1655], ["Ga", 1.0, 0.3333, 0.1655], ["N", 0.0, 0.5, 0.1791], ["N", 0.1667, 0.8333, 0.1791], ["N", 0.0, 0.0, 0.1791], ["N", 0.1667, 0.3333, 0.1791], ["N", 0.3333, 0.6667, 0.1791], ["N", 0.3333, 0.1667, 0.1791], ["N", 0.5, 0.5, 0.1791], ["N", 0.6667, 0.8333, 0.1791], ["N", 0.5, 0.0, 0.1791], ["N", 0.6667, 0.3333, 0.1791], ["N", 0.8333, 0.6667, 0.1791], ["N", 0.8333, 0.1667, 0.1791], ["Ga", 0.0, 0.5, 0.2207], ["Ga", 0.1667, 0.8333, 0.2207], ["Ga", 0.0, 0.0, 0.2207], ["Ga", 0.1667, 0.3333, 0.2207], ["Ga", 0.3333, 0.6667, 0.2207], ["Ga", 0.3333, 0.1667, 0.2207], ["Ga", 0.5, 0.5, 0.2207], ["Ga", 0.6667, 0.8333, 0.2207], ["Ga", 0.5, 0.0, 0.2207], ["Ga", 0.6667, 0.3333, 0.2207], ["Ga", 0.8333, 0.6667, 0.2207], ["Ga", 0.8333, 0.1667, 0.2207], ["N", 0.1667, 0.6667, 0.2343], ["N", 0.3333, 1.0, 0.2343], ["N", 0.1667, 0.1667, 0.2343], ["N", 0.3333, 0.5, 0.2343], ["N", 0.5, 0.8333, 0.2343], ["N", 0.5, 0.3333, 0.2343], ["N", 0.6667, 0.6667, 0.2343], ["N", 0.8333, 1.0, 0.2343], ["N", 0.6667, 0.1667, 0.2343], ["N", 0.8333, 0.5, 0.2343], ["N", 0.0, 0.8333, 0.2343], ["N", 1.0, 0.3333, 0.2343], ["H", 0.3333, 1.0, 0.2559], ["H", 0.1667, 0.1667, 0.2559], ["H", 0.3333, 0.5, 0.2559], ["H", 0.5, 0.8333, 0.2559], ["H", 0.6667, 0.6667, 0.2559], ["H", 0.6667, 0.1667, 0.2559], ["H", 0.8333, 0.5, 0.2559], ["H", 0.0, 0.8333, 0.2559], ["H", 1.0, 0.3333, 0.2559], ["O", 0.9085, 0.7577, 0.7112], ["La", 0.9442, 0.1523, 0.8354], ["O", 0.9993, 0.9966, 0.6302], ["La", 0.4606, 0.2871, 0.6675], ["O", 0.4946, 0.9227, 0.7041], ["La", 0.6304, 0.2172, 0.7345], ["O", 0.8588, 0.1907, 0.9616], ["O", 0.8657, 0.6914, 0.7981], ["O", 0.1645, 0.8306, 0.7636], ["O", 0.5661, 0.2008, 0.8035], ["O", 0.4945, 0.8199, 0.8118], ["O", 0.098, 0.4306, 0.7183], ["La", 0.6743, 0.0594, 0.791], ["O", 0.8841, 0.0243, 0.792], ["O", 0.6578, 0.3364, 0.6348], ["O", 0.1989, 0.3642, 0.962], ["La", 0.8022, 0.3967, 0.9225], ["La", 0.3229, 0.8551, 0.6677], ["O", 0.3333, 0.1545, 0.9619], ["O", 0.2457, 0.0362, 0.6849], ["O", 0.5884, 0.9044, 0.9098], ["La", 0.0267, 0.9111, 0.7777], ["O", 0.7928, 0.1251, 0.7227], ["O", 0.5061, 0.5168, 0.8071], ["O", 0.5266, 0.3429, 0.7555], ["La", 0.8312, 0.043, 0.922], ["O", 0.4966, 0.5509, 0.9651], ["O", 0.0156, 0.1007, 0.6843], ["Ga", 0.0334, 0.34, 0.9497], ["O", 0.8602, 0.8307, 0.9124], ["O", 0.1194, 0.6665, 0.687], ["O", 0.3126, 0.3112, 0.7024], ["O", 0.7341, 0.8797, 0.6775], ["La", 0.5721, 0.6642, 0.6604], ["Ga", 0.1728, 0.1298, 0.706], ["La", 0.0079, 0.2598, 0.7505], ["O", 0.9831, 0.5428, 0.8876], ["O", 0.8124, 0.6282, 0.9573], ["La", 0.6706, 0.7405, 0.7983], ["O", 0.6309, 0.8677, 0.7573], ["Ga", 0.4675, 0.8489, 0.741], ["La", 0.4554, 0.7278, 0.9404], ["O", 0.8237, 0.4808, 0.7338], ["O", 0.3968, 0.9876, 0.8575], ["O", 0.3084, 0.354, 0.8922], ["O", 0.8544, 0.1559, 0.6352], ["La", 0.8314, 0.4807, 0.6646], ["O", 0.639, 0.2516, 0.6879], ["La", 0.4938, 0.0805, 0.9281], ["La", 0.6056, 0.2204, 0.8552], ["La", 0.5313, 0.4997, 0.8645], ["O", 0.0009, 0.4813, 0.6369], ["O", 0.6283, 0.2901, 0.9584], ["La", 0.412, 0.4994, 0.7354], ["O", 0.1966, 0.032, 0.8115], ["O", 0.405, 0.6024, 0.6929], ["O", 0.9811, 0.0443, 0.8721], ["Ga", 0.7243, 0.7046, 0.9374], ["O", 0.8287, 0.666, 0.6378], ["O", 0.6966, 0.8365, 0.9595], ["O", 0.238, 0.0064, 0.9126], ["O", 0.3535, 0.6723, 0.638], ["La", 0.9721, 0.6218, 0.8411], ["O", 0.1637, 0.846, 0.6344], ["O", 0.7404, 0.4491, 0.8376], ["O", 0.0668, 0.0706, 0.7389], ["O", 0.8395, 0.2972, 0.7761], ["La", 0.3239, 0.9027, 0.8021], ["O", 0.1738, 0.6781, 0.817], ["La", 0.802, 0.9104, 0.7237], ["O", 0.2399, 0.3668, 0.7734], ["O", 0.1557, 0.8457, 0.9609], ["La", 0.1855, 0.4843, 0.6714], ["Ga", 0.878, 0.8467, 0.8736], ["O", 0.1633, 0.311, 0.6354], ["La", 0.2273, 0.0771, 0.8658], ["O", 0.4735, 0.4557, 0.6348], ["Ga", 0.1656, 0.0119, 0.9481], ["La", 0.1037, 0.7428, 0.9146], ["La", 0.3765, 0.267, 0.7955], ["La", 0.6943, 0.0735, 0.6734], ["O", 0.1015, 0.3835, 0.8369], ["O", 0.0154, 0.0239, 0.9594], ["O", 0.5715, 0.6135, 0.9127], ["La", 0.7313, 0.44, 0.7873], ["O", 0.4769, 0.0011, 0.7607], ["O", 0.411, 0.2694, 0.8442], ["O", 0.0306, 0.8181, 0.8676], ["O", 0.9956, 0.2953, 0.9123], ["La", 0.0068, 0.8598, 0.6663], ["Ga", 0.0104, 0.1488, 0.6474], ["La", 0.291, 0.5559, 0.8084], ["O", 0.6334, 0.5147, 0.6896], ["O", 0.5132, 0.9996, 0.6374], ["La", 0.1783, 0.4646, 0.8836], ["O", 0.7131, 0.0809, 0.841], ["O", 0.7213, 0.7689, 0.8509], ["La", 0.5104, 0.8458, 0.863], ["O", 0.7004, 0.1826, 0.9035], ["O", 0.0147, 0.4962, 0.9584], ["O", 0.3869, 0.6012, 0.8554], ["O", 0.4753, 0.9358, 0.963], ["Ga", 0.7502, 0.59, 0.722], ["O", 0.2827, 0.6988, 0.9067], ["La", 0.0902, 0.635, 0.7346], ["O", 0.6679, 0.6536, 0.7471], ["O", 0.3269, 0.6734, 0.7517], ["O", 0.5793, 0.3481, 0.899], ["La", 0.4263, 0.3699, 0.9334]]}, "structure_after_r2scan": {"lattice_angstrom": [[9.567, 5.524, 0.0], [-9.567, 5.524, 0.0], [0.0, 0.0, 47.075]], "sites_fractional": [["Ga", 0.9998, 0.498, 0.6001], ["Ga", 0.1668, 0.8322, 0.5974], ["Ga", 0.999, 0.9945, 0.594], ["Ga", 0.1668, 0.3337, 0.5965], ["Ga", 0.3321, 0.6636, 0.5978], ["Ga", 0.3329, 0.1641, 0.5879], ["Ga", 0.4929, 0.4927, 0.5968], ["Ga", 0.6669, 0.8348, 0.5877], ["Ga", 0.5016, 0.0024, 0.5982], ["Ga", 0.668, 0.3332, 0.598], ["Ga", 0.8339, 0.6665, 0.599], ["Ga", 0.8331, 0.1692, 0.5947], ["N", 0.1661, 0.6646, 0.5838], ["N", 0.3349, 0.9979, 0.5819], ["N", 0.1658, 0.1655, 0.5815], ["N", 0.3316, 0.4982, 0.5822], ["N", 0.4983, 0.8339, 0.5825], ["N", 0.5012, 0.3323, 0.5818], ["N", 0.6641, 0.6637, 0.5835], ["N", 0.8345, 0.0011, 0.5808], ["N", 0.6654, 0.1665, 0.5825], ["N", 0.8344, 0.5011, 0.5838], ["N", 0.9987, 0.8288, 0.5822], ["N", 0.0015, 0.3352, 0.5824], ["Ga", 0.1655, 0.6651, 0.5423], ["Ga", 0.3334, 0.9973, 0.5404], ["Ga", 0.1653, 0.1674, 0.5399], ["Ga", 0.3327, 0.5, 0.5413], ["Ga", 0.497, 0.8332, 0.5406], ["Ga", 0.5027, 0.335, 0.5403], ["Ga", 0.6671, 0.6641, 0.5408], ["Ga", 0.835, 0.0022, 0.5395], ["Ga", 0.6661, 0.1669, 0.5414], ["Ga", 0.8347, 0.5003, 0.5424], ["Ga", 0.9997, 0.8314, 0.5412], ["Ga", 0.0007, 0.3353, 0.5414], ["N", 0.0, 0.5, 0.5272], ["N", 0.1667, 0.8333, 0.5272], ["N", 0.0, 0.0, 0.5272], ["N", 0.1667, 0.3333, 0.5272], ["N", 0.3333, 0.6667, 0.5272], ["N", 0.3333, 0.1667, 0.5272], ["N", 0.5, 0.5, 0.5272], ["N", 0.6667, 0.8333, 0.5272], ["N", 0.5, 0.0, 0.5272], ["N", 0.6667, 0.3333, 0.5272], ["N", 0.8333, 0.6667, 0.5272], ["N", 0.8333, 0.1667, 0.5272], ["Ga", 0.0, 0.5, 0.4857], ["Ga", 0.1667, 0.8333, 0.4857], ["Ga", 0.0, 0.0, 0.4857], ["Ga", 0.1667, 0.3333, 0.4857], ["Ga", 0.3333, 0.6667, 0.4857], ["Ga", 0.3333, 0.1667, 0.4857], ["Ga", 0.5, 0.5, 0.4857], ["Ga", 0.6667, 0.8333, 0.4857], ["Ga", 0.5, 0.0, 0.4857], ["Ga", 0.6667, 0.3333, 0.4857], ["Ga", 0.8333, 0.6667, 0.4857], ["Ga", 0.8333, 0.1667, 0.4857], ["N", 0.1667, 0.6667, 0.4721], ["N", 0.3333, 1.0, 0.4721], ["N", 0.1667, 0.1667, 0.4721], ["N", 0.3333, 0.5, 0.4721], ["N", 0.5, 0.8333, 0.4721], ["N", 0.5, 0.3333, 0.4721], ["N", 0.6667, 0.6667, 0.4721], ["N", 0.8333, 1.0, 0.4721], ["N", 0.6667, 0.1667, 0.4721], ["N", 0.8333, 0.5, 0.4721], ["N", 0.0, 0.8333, 0.4721], ["N", 1.0, 0.3333, 0.4721], ["Ga", 0.1667, 0.6667, 0.4305], ["Ga", 0.3333, 1.0, 0.4305], ["Ga", 0.1667, 0.1667, 0.4305], ["Ga", 0.3333, 0.5, 0.4305], ["Ga", 0.5, 0.8333, 0.4305], ["Ga", 0.5, 0.3333, 0.4305], ["Ga", 0.6667, 0.6667, 0.4305], ["Ga", 0.8333, 1.0, 0.4305], ["Ga", 0.6667, 0.1667, 0.4305], ["Ga", 0.8333, 0.5, 0.4305], ["Ga", 0.0, 0.8333, 0.4305], ["Ga", 1.0, 0.3333, 0.4305], ["N", 0.0, 0.5, 0.4169], ["N", 0.1667, 0.8333, 0.4169], ["N", 0.0, 0.0, 0.4169], ["N", 0.1667, 0.3333, 0.4169], ["N", 0.3333, 0.6667, 0.4169], ["N", 0.3333, 0.1667, 0.4169], ["N", 0.5, 0.5, 0.4169], ["N", 0.6667, 0.8333, 0.4169], ["N", 0.5, 0.0, 0.4169], ["N", 0.6667, 0.3333, 0.4169], ["N", 0.8333, 0.6667, 0.4169], ["N", 0.8333, 0.1667, 0.4169], ["Ga", 0.0, 0.5, 0.3753], ["Ga", 0.1667, 0.8333, 0.3753], ["Ga", 0.0, 0.0, 0.3753], ["Ga", 0.1667, 0.3333, 0.3753], ["Ga", 0.3333, 0.6667, 0.3753], ["Ga", 0.3333, 0.1667, 0.3753], ["Ga", 0.5, 0.5, 0.3753], ["Ga", 0.6667, 0.8333, 0.3753], ["Ga", 0.5, 0.0, 0.3753], ["Ga", 0.6667, 0.3333, 0.3753], ["Ga", 0.8333, 0.6667, 0.3753], ["Ga", 0.8333, 0.1667, 0.3753], ["N", 0.1667, 0.6667, 0.3617], ["N", 0.3333, 1.0, 0.3617], ["N", 0.1667, 0.1667, 0.3617], ["N", 0.3333, 0.5, 0.3617], ["N", 0.5, 0.8333, 0.3617], ["N", 0.5, 0.3333, 0.3617], ["N", 0.6667, 0.6667, 0.3617], ["N", 0.8333, 1.0, 0.3617], ["N", 0.6667, 0.1667, 0.3617], ["N", 0.8333, 0.5, 0.3617], ["N", 0.0, 0.8333, 0.3617], ["N", 1.0, 0.3333, 0.3617], ["H", 0.3333, 1.0, 0.3401], ["H", 0.1667, 0.1667, 0.3401], ["H", 0.3333, 0.5, 0.3401], ["H", 0.5, 0.8333, 0.3401], ["H", 0.6667, 0.6667, 0.3401], ["H", 0.6667, 0.1667, 0.3401], ["H", 0.8333, 0.5, 0.3401], ["H", 0.0, 0.8333, 0.3401], ["H", 1.0, 0.3333, 0.3401], ["Ga", 0.9989, 0.5011, 0.9984], ["Ga", 0.167, 0.8408, 0.999], ["Ga", 0.9974, 0.0039, 0.9992], ["Ga", 0.1697, 0.3344, 0.0008], ["Ga", 0.333, 0.6643, 0.0085], ["Ga", 0.337, 0.1711, 0.0015], ["Ga", 0.5013, 0.5113, 0.0015], ["Ga", 0.674, 0.8342, 0.9985], ["Ga", 0.4987, 0.9954, 0.9999], ["Ga", 0.661, 0.3289, 0.9973], ["Ga", 0.8325, 0.6639, 0.9968], ["Ga", 0.8332, 0.1697, 0.0003], ["N", 0.1663, 0.671, 0.0125], ["N", 0.3355, 0.0019, 0.014], ["N", 0.1671, 0.1671, 0.0141], ["N", 0.3302, 0.4979, 0.0166], ["N", 0.5044, 0.8304, 0.0139], ["N", 0.502, 0.3411, 0.0132], ["N", 0.6741, 0.6713, 0.0139], ["N", 0.8329, 0.003, 0.0136], ["N", 0.6637, 0.1649, 0.0132], ["N", 0.831, 0.4974, 0.0118], ["N", 0.9964, 0.8334, 0.0125], ["N", 0.0023, 0.3372, 0.0137], ["Ga", 0.1639, 0.6671, 0.0554], ["Ga", 0.3335, 0.0001, 0.055], ["Ga", 0.1663, 0.1662, 0.0551], ["Ga", 0.3328, 0.4975, 0.0571], ["Ga", 0.5034, 0.8353, 0.0558], ["Ga", 0.5011, 0.3345, 0.0547], ["Ga", 0.669, 0.6681, 0.0548], ["Ga", 0.8337, 0.0006, 0.0548], ["Ga", 0.6666, 0.1672, 0.0545], ["Ga", 0.8321, 0.4997, 0.0538], ["Ga", 0.9982, 0.833, 0.0541], ["Ga", 0.0003, 0.334, 0.0548], ["N", 0.0, 0.5, 0.0688], ["N", 0.1667, 0.8333, 0.0688], ["N", 0.0, 0.0, 0.0688], ["N", 0.1667, 0.3333, 0.0688], ["N", 0.3333, 0.6667, 0.0688], ["N", 0.3333, 0.1667, 0.0688], ["N", 0.5, 0.5, 0.0688], ["N", 0.6667, 0.8333, 0.0688], ["N", 0.5, 0.0, 0.0688], ["N", 0.6667, 0.3333, 0.0688], ["N", 0.8333, 0.6667, 0.0688], ["N", 0.8333, 0.1667, 0.0688], ["Ga", 0.0, 0.5, 0.1103], ["Ga", 0.1667, 0.8333, 0.1103], ["Ga", 0.0, 0.0, 0.1103], ["Ga", 0.1667, 0.3333, 0.1103], ["Ga", 0.3333, 0.6667, 0.1103], ["Ga", 0.3333, 0.1667, 0.1103], ["Ga", 0.5, 0.5, 0.1103], ["Ga", 0.6667, 0.8333, 0.1103], ["Ga", 0.5, 0.0, 0.1103], ["Ga", 0.6667, 0.3333, 0.1103], ["Ga", 0.8333, 0.6667, 0.1103], ["Ga", 0.8333, 0.1667, 0.1103], ["N", 0.1667, 0.6667, 0.1239], ["N", 0.3333, 1.0, 0.1239], ["N", 0.1667, 0.1667, 0.1239], ["N", 0.3333, 0.5, 0.1239], ["N", 0.5, 0.8333, 0.1239], ["N", 0.5, 0.3333, 0.1239], ["N", 0.6667, 0.6667, 0.1239], ["N", 0.8333, 1.0, 0.1239], ["N", 0.6667, 0.1667, 0.1239], ["N", 0.8333, 0.5, 0.1239], ["N", 0.0, 0.8333, 0.1239], ["N", 1.0, 0.3333, 0.1239], ["Ga", 0.1667, 0.6667, 0.1655], ["Ga", 0.3333, 1.0, 0.1655], ["Ga", 0.1667, 0.1667, 0.1655], ["Ga", 0.3333, 0.5, 0.1655], ["Ga", 0.5, 0.8333, 0.1655], ["Ga", 0.5, 0.3333, 0.1655], ["Ga", 0.6667, 0.6667, 0.1655], ["Ga", 0.8333, 1.0, 0.1655], ["Ga", 0.6667, 0.1667, 0.1655], ["Ga", 0.8333, 0.5, 0.1655], ["Ga", 0.0, 0.8333, 0.1655], ["Ga", 1.0, 0.3333, 0.1655], ["N", 0.0, 0.5, 0.1791], ["N", 0.1667, 0.8333, 0.1791], ["N", 0.0, 0.0, 0.1791], ["N", 0.1667, 0.3333, 0.1791], ["N", 0.3333, 0.6667, 0.1791], ["N", 0.3333, 0.1667, 0.1791], ["N", 0.5, 0.5, 0.1791], ["N", 0.6667, 0.8333, 0.1791], ["N", 0.5, 0.0, 0.1791], ["N", 0.6667, 0.3333, 0.1791], ["N", 0.8333, 0.6667, 0.1791], ["N", 0.8333, 0.1667, 0.1791], ["Ga", 0.0, 0.5, 0.2207], ["Ga", 0.1667, 0.8333, 0.2207], ["Ga", 0.0, 0.0, 0.2207], ["Ga", 0.1667, 0.3333, 0.2207], ["Ga", 0.3333, 0.6667, 0.2207], ["Ga", 0.3333, 0.1667, 0.2207], ["Ga", 0.5, 0.5, 0.2207], ["Ga", 0.6667, 0.8333, 0.2207], ["Ga", 0.5, 0.0, 0.2207], ["Ga", 0.6667, 0.3333, 0.2207], ["Ga", 0.8333, 0.6667, 0.2207], ["Ga", 0.8333, 0.1667, 0.2207], ["N", 0.1667, 0.6667, 0.2343], ["N", 0.3333, 1.0, 0.2343], ["N", 0.1667, 0.1667, 0.2343], ["N", 0.3333, 0.5, 0.2343], ["N", 0.5, 0.8333, 0.2343], ["N", 0.5, 0.3333, 0.2343], ["N", 0.6667, 0.6667, 0.2343], ["N", 0.8333, 1.0, 0.2343], ["N", 0.6667, 0.1667, 0.2343], ["N", 0.8333, 0.5, 0.2343], ["N", 0.0, 0.8333, 0.2343], ["N", 1.0, 0.3333, 0.2343], ["H", 0.3333, 1.0, 0.2559], ["H", 0.1667, 0.1667, 0.2559], ["H", 0.3333, 0.5, 0.2559], ["H", 0.5, 0.8333, 0.2559], ["H", 0.6667, 0.6667, 0.2559], ["H", 0.6667, 0.1667, 0.2559], ["H", 0.8333, 0.5, 0.2559], ["H", 0.0, 0.8333, 0.2559], ["H", 1.0, 0.3333, 0.2559], ["O", 0.8636, 0.7859, 0.704], ["La", 0.934, 0.1958, 0.8388], ["O", 0.988, 0.9957, 0.6322], ["La", 0.438, 0.3046, 0.6699], ["O", 0.4801, 0.9647, 0.7041], ["La", 0.6171, 0.251, 0.7357], ["O", 0.8556, 0.1944, 0.9618], ["O", 0.8444, 0.7268, 0.797], ["O", 0.1411, 0.8719, 0.7606], ["O", 0.5458, 0.2364, 0.8033], ["O", 0.4767, 0.8526, 0.8113], ["O", 0.0926, 0.465, 0.7193], ["La", 0.6626, 0.1009, 0.7919], ["O", 0.8836, 0.089, 0.7941], ["O", 0.6604, 0.3313, 0.6361], ["O", 0.1873, 0.361, 0.962], ["La", 0.7928, 0.4044, 0.9226], ["La", 0.332, 0.8256, 0.6679], ["O", 0.3332, 0.1706, 0.9622], ["O", 0.2264, 0.0868, 0.6854], ["O", 0.5943, 0.9136, 0.9078], ["La", 0.0054, 0.9481, 0.7784], ["O", 0.7774, 0.1681, 0.7216], ["O", 0.4922, 0.5525, 0.8066], ["O", 0.5045, 0.3793, 0.7547], ["La", 0.8265, 0.0544, 0.9211], ["O", 0.4823, 0.5666, 0.9663], ["O", 0.9901, 0.1529, 0.6848], ["Ga", 0.0263, 0.3463, 0.9491], ["O", 0.8667, 0.8432, 0.9112], ["O", 0.099, 0.709, 0.6887], ["O", 0.2816, 0.3528, 0.7006], ["O", 0.69, 0.9108, 0.6757], ["La", 0.5736, 0.6848, 0.6607], ["Ga", 0.1431, 0.1686, 0.7056], ["La", 0.9857, 0.2903, 0.7523], ["O", 0.9685, 0.5655, 0.8888], ["O", 0.8154, 0.6415, 0.9572], ["La", 0.6516, 0.7756, 0.7975], ["O", 0.6264, 0.9145, 0.7571], ["Ga", 0.461, 0.8914, 0.7406], ["La", 0.4565, 0.7437, 0.9375], ["O", 0.8121, 0.5248, 0.733], ["O", 0.3799, 0.0165, 0.8558], ["O", 0.3085, 0.4133, 0.8956], ["O", 0.8403, 0.159, 0.6331], ["La", 0.8223, 0.502, 0.6667], ["O", 0.6215, 0.2877, 0.6893], ["La", 0.4792, 0.0911, 0.9282], ["La", 0.5865, 0.2537, 0.8549], ["La", 0.5179, 0.5353, 0.8644], ["O", 0.9944, 0.4884, 0.6391], ["O", 0.6267, 0.2964, 0.9592], ["La", 0.3913, 0.5358, 0.7359], ["O", 0.1811, 0.0643, 0.8108], ["O", 0.3881, 0.644, 0.6913], ["O", 0.9629, 0.0625, 0.8723], ["Ga", 0.7321, 0.7234, 0.937], ["O", 0.8264, 0.6746, 0.6378], ["O", 0.6978, 0.8476, 0.9592], ["O", 0.2255, 0.0322, 0.912], ["O", 0.3507, 0.6639, 0.636], ["La", 0.9607, 0.629, 0.8405], ["O", 0.1828, 0.859, 0.635], ["O", 0.7239, 0.4837, 0.8376], ["O", 0.0381, 0.1014, 0.7382], ["O", 0.8192, 0.3372, 0.7752], ["La", 0.3051, 0.9339, 0.7994], ["O", 0.1469, 0.7041, 0.8093], ["La", 0.7823, 0.9491, 0.72], ["O", 0.2223, 0.4041, 0.7742], ["O", 0.1591, 0.8664, 0.9607], ["La", 0.1696, 0.4692, 0.6735], ["Ga", 0.8654, 0.865, 0.8718], ["O", 0.1547, 0.3073, 0.6351], ["La", 0.2101, 0.0889, 0.8637], ["O", 0.4762, 0.468, 0.6348], ["Ga", 0.1641, 0.0325, 0.9485], ["La", 0.0801, 0.7685, 0.9145], ["La", 0.3599, 0.3003, 0.7956], ["La", 0.679, 0.119, 0.6706], ["O", 0.0734, 0.4362, 0.8392], ["O", 0.0081, 0.0303, 0.9602], ["O", 0.5795, 0.6297, 0.9135], ["La", 0.7119, 0.484, 0.7864], ["O", 0.4608, 0.0358, 0.7608], ["O", 0.3872, 0.3005, 0.8451], ["O", 0.0155, 0.8348, 0.8642], ["O", 0.9828, 0.3125, 0.9115], ["La", 0.0347, 0.8744, 0.6686], ["Ga", 0.9904, 0.1494, 0.6466], ["La", 0.2737, 0.5893, 0.809], ["O", 0.6016, 0.5329, 0.691], ["O", 0.4998, 0.9989, 0.6366], ["La", 0.1681, 0.5069, 0.8856], ["O", 0.7006, 0.1169, 0.8411], ["O", 0.7035, 0.7963, 0.8511], ["La", 0.5025, 0.8835, 0.8618], ["O", 0.681, 0.19, 0.9033], ["O", 0.0054, 0.4987, 0.959], ["O", 0.3723, 0.6374, 0.8557], ["O", 0.4791, 0.9469, 0.9625], ["Ga", 0.7272, 0.6226, 0.7214], ["O", 0.2734, 0.7383, 0.9081], ["La", 0.0816, 0.6673, 0.7367], ["O", 0.6473, 0.6878, 0.7467], ["O", 0.3209, 0.7153, 0.7515], ["O", 0.5615, 0.3562, 0.8998], ["La", 0.4179, 0.3885, 0.933]]}, "definitions": "The barrier for holes is the channel's valence edge less the insulator's, and that for electrons is the insulator's conduction edge less the channel's. By our own rule, the glass's valence edge passes over one filled level for every 20 anions, which in oxides usually puts it 0.2 to 0.7 eV under the highest, and with nitrogen can put it further. Its conduction edge passes over up to as many empty levels that are spread over fewer than ten atoms.", "run_times": ["r²SCAN and HSE06 on the channel's crystal (4 atoms): 11 s on 16 vCPUs (Intel Xeon).", "melt, quench and vibrations of the glass with PET-MAD, 6 runs (100 atoms): 1,781 to 2,441 s each on 4 vCPUs (AMD EPYC).", "r²SCAN relaxation of the glass in the DFT code, 6 runs (100 atoms): 227 to 1,000 s each on 16 vCPUs (AMD EPYC, Intel Xeon).", "levels of the glass in the DFT code, once with HSE06 and twice with dielectric-dependent PBE0, 6 runs (100 atoms): 299 to 609 s each on 16 vCPUs (AMD EPYC).", "melt and quench of the insulator on the channel with PET-MAD, 10 runs (277 atoms): 697 to 1,964 s each on 16 vCPUs (AMD EPYC, Intel Xeon).", "r²SCAN relaxation of the stack in the DFT code, 10 runs (367 atoms): 498 to 1,715 s each on 16 vCPUs (AMD EPYC, Intel Xeon)."]}